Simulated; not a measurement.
{"material": "amorphous Ge₂₇As₂₄Se₂₉Te₂₀", "family": "infrared chalcogenide glasses", "design": {"base": "As", "second": "Ge", "second_percent": 27, "third": "Se", "third_percent": 29, "fourth": "Te", "fourth_percent": 20}, "nominal_atomic_percent": {"As": 24.0, "Ge": 27.0, "Se": 29.0, "Te": 20.0}, "method": "One cell of this glass, which learned potentials quenched from the melt and DFT then relaxed. One cell's values scatter about the glass's. The melts were cooled under a load, which was chosen to bring six trial glasses near their measured densities. So fast a quench leaves more disorder than a real glass has, and the composition may really crystallise or unmix. VASP then calculated the cells in r²SCAN+rVV10 at one k-point, without spin. A cell counts as relaxed if no force is over 0.15 eV/Å. A learned potential proposes how the ions follow a strain or a field, and directions in which it slides are pinned. That can leave one cell's modulus a fifth too high. The moduli are Voigt's averages, an upper bound. Neighbours are counted within 0.4 Å of the sum of their covalent radii but not across four-membered rings, and their means are over the atoms. The mean bond length averages each kind of bond's median. The formation energy is from the elements' crystals and molecules, whose runs had their own cutoff and k-meshes, with no correction. The electrons' responses are plain r²SCAN's. The spectrum is of independent electrons on a finer mesh, with the empty bands raised by HSE06's shift. Tauc's line is fitted where α is 100,000 to 400,000 per cm. The index is at 1550 nm, from that spectrum alone. The index leaves out the defects' absorption, below the Tauc gap or under 0.25 eV in r²SCAN. A nearly gapless cell's index can be a fifth from the others'.", "check_against_measurements": {"summary": "Against measurements on chalcogenide films and glasses, this method's mean error, and its root-mean-square error in a change, were: density 3% low and 4% (32 cases, and 1 with no value); Young's modulus 14% low and 20% (32 cases); index 7% high and 11% (18 cases); dielectric constant κ 4% high and 24% (8 cases, and 2 with no value); Tauc gap 22% low and 29% (27 cases). Over amorphous materials of all sorts, they were 1% high and 2% for 50 bond lengths, and 1% high and 13% for 53 coordination numbers. Between like materials the Tauc gap did no better than predicting no change. There were too few cases to judge dielectric constant κ. No formation energy or thermal conductivity was compared.", "properties": {"density": {"bar": "met", "least_change_taken_as_resolved": "10%"}, "Young's modulus": {"bar": "missed, with an error in a change of 20%, against a bar of 13% and 44% for predicting no change", "least_change_taken_as_resolved": "22%"}, "refractive index": {"bar": "missed, with an error in a change of 11%, against a bar of 3.5% and 22% for predicting no change", "least_change_taken_as_resolved": "13%"}, "mean bond length": {"bar": "missed, with an error in a change of 2.7% among films, against a bar of 2% and 22% for predicting no change", "least_change_taken_as_resolved": "4%"}, "mean coordination number": {"bar": "missed, with an error in a change of 13% (15% among films), against a bar of 10% and 69% for predicting no change", "least_change_taken_as_resolved": "17%"}}, "failed": {"Tauc gap, between like materials": "an error in a change of 29%, against a bar of 9% and 24% for predicting no change"}}, "atoms_in_the_cell": {"As": 24, "Ge": 27, "Se": 29, "Te": 20}, "density_g_per_cm3": 4.75, "youngs_modulus_gpa": 23.141, "mean_coordination": 2.82, "mean_bond_length_angstrom": 2.504, "formation_energy_ev_per_atom": -0.02, "bulk_modulus_gpa": 16.882, "shear_modulus_gpa": 9.1, "failures": [], "structure_from_the_learned_potential": {"cubic_cell_side_angstrom": 14.418, "positions_angstrom": {"As": [[1.729, 1.326, 10.743], [9.596, 4.943, 14.313], [1.772, 3.156, 13.405], [10.562, 11.717, 7.238], [8.062, 6.238, 5.084], [2.938, 11.481, 0.81], [1.979, 8.018, 10.495], [12.606, 2.291, 8.794], [10.298, 6.316, 3.856], [7.781, 8.434, 6.149], [9.234, 2.858, 7.895], [6.595, 10.538, 11.312], [3.414, 11.281, 12.794], [6.063, 9.577, 0.381], [13.319, 5.368, 3.786], [4.858, 9.295, 12.618], [12.994, 12.985, 4.295], [10.465, 1.036, 9.062], [3.32, 1.355, 12.707], [5.425, 0.832, 8.013], [9.742, 11.472, 9.631], [5.388, 11.944, 0.757], [6.587, 6.858, 3.142], [8.362, 7.091, 0.113]], "Ge": [[0.954, 6.199, 11.771], [1.589, 10.127, 11.636], [7.405, 13.739, 7.84], [8.093, 4.951, 11.236], [7.401, 3.538, 9.345], [4.242, 9.976, 3.849], [10.969, 11.622, 1.079], [14.405, 7.682, 9.068], [11.005, 2.612, 2.559], [4.817, 10.993, 7.604], [6.925, 8.498, 9.944], [2.257, 13.85, 9.174], [7.964, 10.215, 13.348], [0.126, 3.111, 4.294], [3.007, 1.052, 1.839], [13.746, 5.666, 6.175], [13.068, 10.731, 10.616], [5.685, 2.909, 3.328], [11.102, 4.21, 8.696], [12.847, 2.353, 11.301], [5.898, 2.795, 6.535], [11.551, 0.761, 0.067], [9.642, 7.884, 2.059], [12.312, 4.26, 13.057], [9.516, 9.977, 5.016], [13.128, 9.075, 3.33], [3.533, 13.977, 5.399]], "Se": [[2.278, 14.31, 14.282], [8.33, 9.665, 2.844], [12.309, 8.9, 9.338], [5.998, 4.765, 7.875], [9.571, 8.471, 12.948], [11.535, 12.506, 10.855], [9.267, 4.35, 2.273], [3.046, 9.334, 1.898], [13.921, 10.139, 12.748], [11.556, 5.99, 7.207], [8.193, 13.281, 10.062], [5.403, 1.046, 1.857], [5.719, 4.894, 2.015], [7.728, 3.804, 13.3], [6.441, 6.662, 11.43], [9.138, 12.191, 14.043], [14.14, 5.424, 9.85], [11.524, 8.504, 5.054], [1.92, 14.215, 3.531], [6.914, 11.706, 6.671], [0.533, 7.685, 6.757], [4.017, 2.966, 5.058], [14.344, 11.101, 3.543], [1.673, 0.187, 7.016], [9.732, 0.821, 1.626], [14.185, 0.367, 11.671], [13.935, 6.093, 13.642], [0.547, 3.747, 6.705], [6.084, 1.713, 10.145]], "Te": [[10.519, 1.354, 12.158], [3.174, 4.952, 12.225], [8.977, 7.938, 8.407], [13.019, 12.746, 6.969], [9.74, 14.139, 6.635], [0.921, 11.473, 9.433], [11.832, 9.033, 0.998], [5.794, 12.017, 3.309], [13.128, 2.682, 0.997], [0.557, 7.265, 3.09], [10.63, 5.622, 10.909], [10.512, 12.249, 3.64], [11.907, 2.416, 4.95], [12.991, 13.04, 0.256], [4.6, 7.564, 4.724], [4.446, 12.507, 9.715], [2.827, 11.109, 5.832], [7.805, 2.505, 4.776], [4.799, 8.543, 8.427], [2.302, 3.534, 1.556]]}}, "structure_relaxed_by_dft": {"cubic_cell_side_angstrom": 14.433, "positions_angstrom": {"As": [[1.624, 1.32, 10.847], [9.703, 4.954, 14.351], [1.81, 3.178, 13.466], [10.526, 11.969, 6.883], [8.027, 6.248, 5.06], [2.947, 11.424, 0.854], [1.896, 8.056, 10.579], [12.79, 2.339, 8.859], [10.296, 6.378, 3.893], [7.696, 8.41, 6.16], [9.36, 2.808, 7.881], [6.664, 10.529, 11.278], [3.393, 11.32, 12.813], [6.107, 9.556, 0.372], [13.307, 5.343, 3.798], [4.89, 9.353, 12.61], [13.282, 13.051, 4.277], [10.663, 0.972, 8.956], [3.345, 1.374, 12.735], [5.336, 0.921, 7.976], [9.629, 11.607, 9.282], [5.401, 11.915, 0.823], [6.477, 6.936, 3.194], [8.391, 7.106, 0.166]], "Ge": [[0.868, 6.21, 11.825], [1.535, 10.254, 11.593], [7.265, 13.808, 7.652], [8.186, 4.885, 11.272], [7.544, 3.465, 9.361], [4.167, 9.852, 3.939], [11.122, 11.614, 1.101], [14.404, 7.666, 9.07], [11.076, 2.491, 2.552], [4.696, 10.936, 7.748], [6.989, 8.416, 9.993], [2.169, 13.889, 9.234], [8.017, 10.274, 13.376], [0.168, 3.115, 4.296], [3.098, 1.071, 1.911], [13.78, 5.656, 6.178], [12.984, 10.742, 10.508], [5.767, 3.044, 3.3], [11.192, 4.184, 8.764], [12.789, 2.292, 11.362], [5.9, 2.897, 6.54], [11.451, 0.639, 14.362], [9.708, 7.922, 2.062], [12.306, 4.105, 13.191], [9.331, 10.083, 5.103], [13.069, 9.128, 3.478], [3.555, 13.857, 5.475]], "Se": [[2.379, 14.324, 14.382], [8.357, 9.683, 2.792], [12.276, 8.834, 9.331], [6.127, 4.788, 7.95], [9.585, 8.486, 13.008], [11.432, 12.494, 10.658], [9.395, 4.309, 2.263], [3.046, 9.247, 1.928], [13.876, 10.43, 12.69], [11.643, 5.983, 7.292], [8.208, 13.494, 9.824], [5.482, 1.087, 1.949], [5.884, 4.98, 1.919], [7.893, 3.71, 13.335], [6.523, 6.589, 11.523], [9.246, 12.222, 14.123], [14.216, 5.395, 9.844], [11.335, 8.524, 5.119], [1.977, 14.251, 3.592], [6.732, 11.633, 6.759], [0.514, 7.727, 6.757], [4.088, 3.269, 4.998], [0.074, 11.005, 3.81], [1.746, 0.259, 7.066], [9.696, 0.785, 1.73], [14.172, 0.309, 11.849], [13.88, 6.003, 13.688], [0.692, 3.818, 6.675], [6.097, 1.712, 10.117]], "Te": [[10.337, 1.307, 11.585], [3.148, 5.032, 12.275], [8.967, 7.861, 8.358], [12.978, 13.104, 6.936], [9.177, 14.055, 5.93], [0.809, 11.491, 9.306], [11.937, 9.06, 1.027], [5.754, 11.905, 3.393], [13.202, 2.532, 1.015], [0.477, 7.301, 3.148], [10.662, 5.645, 10.931], [10.815, 12.12, 3.652], [11.947, 2.359, 4.954], [13.166, 13.11, 0.675], [4.427, 7.399, 4.807], [4.353, 12.549, 9.8], [2.73, 11.081, 5.927], [7.853, 2.64, 4.809], [4.792, 8.487, 8.548], [2.338, 3.542, 1.605]]}}, "run_times": ["melt and quench on a learned NEP in LAMMPS, and an anneal on PET-MAD-S 1.6, 6 runs (100 atoms): 725 to 911 s each on 4 vCPUs (Intel Xeon).", "r²SCAN+rVV10 relaxation in VASP, 6 runs (100 atoms): 495 to 1,409 s each on 16 vCPUs (AMD EPYC, Intel Xeon).", "r²SCAN response to a field in VASP, 4 runs (100 atoms): 2,068 to 3,346 s each on 16 vCPUs (AMD EPYC, Intel Xeon).", "r²SCAN+rVV10 force constants in VASP, 4 runs (100 atoms): 543 to 619 s each on 16 vCPUs (AMD EPYC, Intel Xeon).", "r²SCAN+rVV10 elastic constants in VASP, 6 runs (100 atoms): 649 to 1,136 s each on 16 vCPUs (AMD EPYC, Intel Xeon).", "HSE06 levels in VASP, 4 runs (100 atoms): 192 to 287 s each on 16 vCPUs (AMD EPYC).", "r²SCAN optical spectrum in VASP, 4 runs (100 atoms): 485 to 1,400 s each on 16 vCPUs (AMD EPYC, Intel Xeon)."]}